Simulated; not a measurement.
{"formula": "Y8Ge5Sb", "space_group": "I-4", "property": "Bader charges", "method": {"name": "r²SCAN, with Bader's analysis of the density", "program": "our DFT code", "known_error": "In our tests on over 100 crystals, our DFT code's and VASP's mean charges of an element differed by 0.01 e in the median, and by about 0.3 e at most, in perchlorates, where our DFT code's match a calculation with all the electrons."}, "notes": ["A Bader charge is not an oxidation state: in a salt it's usually smaller, and in an alloy it also counts how the atoms share the space.", "Our own script averages the atoms' charges, and gives any maximum of the density on a bond between two like atoms of a non-metal or metalloid to those atoms.", "Electrons between the atoms, as in an electride, count as an atom's unless the density has a maximum there.", "The values leave out spin–orbit coupling."], "caution": "The crystal's structure or ground state is in some doubt; see the notes after the results.", "values": {"mean_charges_e": {"Y": 1.59, "Ge": -2.17, "Sb": -1.9}, "mean_basin_volumes_Å3": {"Y": 17.3, "Ge": 35.2, "Sb": 39.5}}, "structure": {"cell": {"a": 8.946, "c": 8.841}, "sites": [["Y", "8g", 0.0645, 0.3123, 0.9366], ["Y", "8g", 0.0685, 0.1733, 0.3133], ["Ge", "2a", 0, 0, 0], ["Ge", "8g", 0.129, 0.2502, 0.6244], ["Sb", "2c", 0, 0.5, 0.25]], "relaxed_in": "r²SCAN", "starting_structure": "a calculated one from the Alexandria database"}, "ground_state": {"method": "r²SCAN", "program": "our DFT code", "energy_above_hull_meV_per_atom": 19, "magnetic_order": "ferromagnetic", "kind_of_order_is_decided_in_this_method": false}, "notes_on_the_results": {"notes": ["The remaining notes are on the crystal's structure and ground state.", "The magnetic order is undecided, since no order with opposed spins was tried. DFT often gives a metal weak moments that the real one lacks, so this one's may not be real."]}, "run_times": {"this_property": ["Our DFT code, r²SCAN single point with Bader charges (14 atoms, 256 k-points, spin-polarised): 81 s on 16 vCPUs (AMD EPYC)."]}}